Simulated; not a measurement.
{"formula": "Zr3Rh5", "space_group": "Cmcm", "property": "Bader charges", "method": {"name": "r²SCAN, with Bader's analysis of the density", "program": "our DFT code", "known_error": "In our tests on over 100 crystals, our DFT code's and VASP's mean charges of an element differed by 0.01 e in the median, and by about 0.3 e at most, in perchlorates, where our DFT code's match a calculation with all the electrons."}, "notes": ["Sites are numbered by element in the order of the structure's list, and are given only where an element's atoms differ by 0.05 e or more.", "A Bader charge is not an oxidation state: in a salt it's usually smaller, and in an alloy it also counts how the atoms share the space.", "Our own script averages the atoms' charges, and gives any maximum of the density on a bond between two like atoms of a non-metal or metalloid to those atoms.", "Electrons between the atoms, as in an electride, count as an atom's unless the density has a maximum there."], "values": {"mean_charges_e": {"Zr": 1.69, "Rh": -1.01}, "charges_of_unlike_sites_e": {"Rh1": -0.76, "Rh2": -1.1, "Rh3": -1.06}, "mean_basin_volumes_Å3": {"Zr": 12.7, "Rh": 18.7}}, "structure": {"cell": {"a": 8.719, "b": 7.006, "c": 8.618}, "sites": [["Zr", "4c", 0, 0.0647, 0.25], ["Zr", "8e", 0.2928, 0, 0], ["Rh", "4c", 0, 0.4882, 0.25], ["Rh", "8f", 0, 0.2113, 0.5263], ["Rh", "8g", 0.2354, 0.7587, 0.25]], "relaxed_in": "r²SCAN", "starting_structure": "a calculated one from the Materials Project"}, "ground_state": {"method": "r²SCAN", "program": "our DFT code", "energy_above_hull_meV_per_atom": 0, "magnetic_order": "none"}, "run_times": {"this_property": ["Our DFT code, r²SCAN single point with Bader charges (16 atoms, 360 k-points): 27 s on 16 vCPUs (AMD EPYC)."]}}